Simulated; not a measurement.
{"material": "amorphous Si₅₀Na₃₅Li₁₅ oxide", "nominal_atomic_percent": {"Li": 6.67, "Na": 15.56, "O": 55.56, "Si": 22.22}, "how_its_cells_were_made": "The learned potential PET-MAD-S 1.6 cooled 6 melts of about 99 atoms (starting temperature 3500 to 4200 K) at 97 to 110 K/ps, with its pressure corrected to DFT's, to 45% of their starting temperature, and then to 300 K in a few ps. VASP, in r²SCAN+rVV10 without spin, then relaxed each glass's atoms and volume at 0 K. Springs kept the hot anions from pairing. So fast a quench leaves more disorder than a real glass has, and the composition may really crystallise or unmix.", "cell": "Number 4 of 6. One cell's values scatter about the glass's.", "atoms_in_the_cell": {"Li": 6, "Na": 16, "O": 55, "Si": 22}, "structure": {"method": "A learned potential's quench, last relaxed in r²SCAN+rVV10 by our DFT code.", "cubic_cell_side_angstrom": 11.057, "positions_angstrom": {"Li": [[4.66, 7.29, 3.13], [1.84, 6.29, 10.52], [2.99, 10.61, 0.47], [5.79, 8.95, 5.07], [3.74, 7.84, 0.4], [9.6, 4.67, 6.22]], "Na": [[2.2, 4.36, 8.12], [9.61, 3.79, 3.05], [4.43, 4.73, 1.19], [1.84, 7.53, 3.2], [10.46, 6.74, 9.19], [0.65, 10.06, 6.12], [7.35, 3.06, 0.29], [1.06, 1.3, 3.57], [5.19, 3.41, 8.0], [8.38, 9.57, 10.86], [10.04, 1.69, 6.31], [8.58, 8.17, 6.17], [3.01, 10.34, 3.28], [6.5, 0.71, 8.06], [5.62, 8.87, 7.83], [2.51, 0.92, 8.62]], "O": [[8.19, 6.05, 3.39], [6.55, 10.17, 1.45], [6.59, 4.63, 1.72], [5.62, 1.48, 1.09], [0.24, 0.73, 9.34], [5.99, 2.24, 9.68], [0.11, 4.51, 1.17], [7.55, 9.7, 8.57], [3.35, 8.59, 7.14], [2.56, 8.9, 1.36], [0.63, 10.04, 3.9], [0.7, 10.2, 0.17], [4.11, 0.3, 10.17], [5.61, 5.8, 3.98], [1.66, 9.66, 8.72], [8.9, 0.91, 8.62], [6.83, 8.41, 3.48], [7.31, 3.77, 4.15], [5.75, 0.47, 3.6], [1.13, 5.2, 3.57], [8.31, 3.37, 6.62], [9.48, 8.33, 3.87], [0.76, 4.86, 9.71], [9.51, 10.25, 6.67], [1.39, 7.08, 7.99], [1.28, 2.52, 10.98], [9.95, 2.99, 10.17], [6.13, 2.05, 5.8], [7.88, 1.3, 2.23], [2.4, 3.51, 2.07], [2.23, 3.13, 4.86], [3.75, 1.06, 5.11], [3.79, 2.79, 0.01], [3.92, 6.28, 5.97], [8.0, 7.96, 1.48], [0.77, 7.78, 10.56], [10.45, 1.9, 2.27], [10.63, 3.6, 5.01], [10.03, 9.54, 9.2], [5.71, 10.53, 6.08], [3.29, 2.6, 7.3], [3.41, 7.61, 9.63], [9.52, 10.37, 2.28], [1.58, 7.59, 5.5], [10.21, 6.62, 6.65], [3.85, 8.42, 4.43], [5.25, 7.77, 1.43], [2.63, 0.92, 1.69], [6.34, 7.35, 6.1], [9.26, 0.7, 0.12], [1.35, 1.08, 6.25], [2.4, 6.01, 1.35], [1.29, 5.14, 6.23], [0.06, 8.31, 1.97], [5.99, 4.63, 6.27]], "Si": [[2.65, 1.96, 5.98], [2.52, 2.3, 0.97], [6.49, 8.61, 1.85], [1.09, 8.69, 0.75], [9.41, 0.86, 1.78], [0.73, 6.63, 6.56], [2.48, 8.21, 8.52], [7.03, 3.42, 5.73], [9.87, 1.39, 9.84], [0.41, 10.16, 9.64], [6.42, 0.61, 2.15], [8.26, 7.63, 3.09], [8.94, 10.32, 8.14], [3.23, 7.76, 5.74], [1.03, 4.2, 4.9], [5.35, 0.73, 5.19], [6.86, 5.03, 3.2], [5.53, 6.07, 5.64], [1.51, 4.86, 2.0], [4.89, 1.6, 10.65], [0.27, 3.76, 10.74], [10.53, 9.37, 3.07]]}}, "density": {"method": "The volume that VASP's r²SCAN+rVV10 gave after the learned potential's quench.", "known_error": "It was 4% from the measured density (root mean square) in 45 oxide glasses and dense films.", "g_per_cm3": 2.34}, "thermal_conductivity": {"method": "Calculated by the harmonic theory of Allen and Feldman, in r²SCAN+rVV10 without spin, by our plane-wave PAW DFT code. That relaxed the cell's atoms again at its volume, to 0.003 eV/Å, and found its force constants by perturbation theory, at 500 eV and Γ. They were interpolated to 4×4×4 wavevectors, with the long-ranged forces of the Born charges. A mode's diffusivity sums its couplings to the others by the heat flux, and we gave that sum's delta function a Gaussian's standard deviation of 1.3 meV, which is four spacings of the lower half of the modes. The modes have Bose–Einstein statistics, and the structure is frozen at every temperature. Anharmonicity, the long free paths of sound waves, any electrons' heat and a film's interfaces are left out.", "known_error": "It usually reads low, and it failed its check on films. For about 55 bulk oxide glasses at room temperature, it gave a median 0.8 of the measured value, and 0.65 to 1.1 for eight in ten. About a quarter of those were measured as diffusivities, which we multiplied by our own heat capacities. For 19 oxide and nitride films the median was 0.8 too, but that range was 0.5 to 1.6, and it predicted the changes between one laboratory's films no better than assuming none. In–Zn and In–Ga–Zn oxides read 0.45 to 0.75, and no oxide of Hf or Zr could be checked. Other temperatures are nearly unchecked, and the cold values can be much lower still, as Si₃N₄'s was at 100 K.", "at_300_k_w_per_m_k": 0.733, "along_x_y_and_z_at_300_k_w_per_m_k": [0.724, 0.78, 0.694], "by_temperature_w_per_m_k": {"100 K": 0.405, "150 K": 0.539, "200 K": 0.626, "250 K": 0.687, "300 K": 0.733, "400 K": 0.794, "500 K": 0.833, "600 K": 0.858}}, "dielectric_response": {"method": "Perturbation theory in r²SCAN+rVV10 by our DFT code, on a shifted 2×2×2 mesh, with the ions' part from the harmonic modes at Γ. One soft mode can dominate that part in a cell.", "known_error": "These weren't themselves checked against measurements. In 356 oxide cells both constants were a median 2% above those of a method in VASP, whose static constant erred by about 25% against measured oxides. That one was 1.6 to 1.8 times too high for five of nine films with much La or Zr, and only 0.4 to 0.6 of the four highest measured constants, those of Nb₂O₅, SrTa₂O₆, LaLuO₃ and a bismuth borate.", "electronic_dielectric_constant": 2.23, "static_dielectric_constant": 6.09, "mean_born_charges_e": {"Li": 0.99, "Na": 1.06, "O": -1.58, "Si": 2.9}}, "run_times": ["r²SCAN+rVV10 relaxation, perturbation theory with a field and Allen–Feldman sums in our DFT code (99 atoms): 426 s on 16 vCPUs (AMD EPYC)."]}